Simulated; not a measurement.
{"material": "amorphous SiO₂/largely crystalline HfO₂ with an oxide layer of Mg", "family": "dipole layers between amorphous silica and largely crystalline hafnia", "design": {"dopant": "Mg", "codopant": null, "share": 50}, "added_cations_1e14_per_cm2": {"Mg": 7.26}, "method": "Learned potentials made this structure. NEP89 quenched the two films, and PET-MAD relaxed them, and then, with every mass set to 25 u, melted the middle of the stack at 5000 K, held it at 3200 K for 4.5 ps, cooled it to 1400 K in 9 ps and then to 100 K, and relaxed it. r²SCAN at 500 eV (PAW, Γ point, dipole correction) then relaxed it for up to 12 steps, towards 0.12 eV/Å. Atoms tagged 0 stayed where the potentials put them, and those tagged 2 moved as one body. A threshold shift is the vacuum step of a blank, which is the same stack with a layer of HfO₂, less this stack's.", "check_against_measurements": "This method missed its check: for six elements, differences between mean shifts were 0.32 V off, where 0.25 was allowed and predicting no change gives 0.44. That supports a large change's direction, and not its size. The other quantities are unchecked.", "limits": "There is no silicon channel, gate metal or fixed charge, and the layer was put at the interface by hand. The potentials have no explicit long-range electrostatics. PET-MAD's energies favour large dipoles more than r²SCAN's do, so it probably exaggerates differences between layers. The slab's free faces can set its gap.", "note": "This is one small glass. Its step scatters by about 0.8 V from glass to glass, so only the mean of many is a prediction. A state's shares are as the DFT code divides it among the atoms, and another division would give other shares.", "caution": "Some of these results are doubtful; see the notes after them.", "zero_of_the_shifts": "The blank only adds HfO₂ to HfO₂, which should shift nothing, yet its vacuum step lies 0.26 ± 0.05 V from that of the stack with no layer, for an unknown cause. So the zero of these shifts is unsure by about that much, and those from the blank were mostly more negative than the measured ones.", "threshold_shift_of_all_cells_V": {"mean": -0.404, "standard_error": 0.085, "cells": 128, "mean_from_the_stack_with_no_layer": -0.139}, "r2SCAN": {"vacuum_step_hafnia_less_silica_eV": 0.405, "slab_gap_eV": 3.287, "highest_filled_state_shares": {"O": 0.96, "Si": 0.0, "Hf": 0.04, "Mg": 0.0}, "lowest_empty_state_shares": {"O": 0.59, "Si": 0.11, "Hf": 0.14, "Mg": 0.15}, "threshold_shift_V": -1.682, "largest_force_left_eV_per_angstrom": 0.114, "dopants": {"Mg": {"effective_coordination_number": 4.05, "oxygen_bond_angstrom": 2.019, "share_of_its_oxygens_on_Si": 0.71, "share_of_its_oxygens_on_Hf": 0.62}}, "Si_O_Si_bridges": 36, "oxygens_on_one_Si": 24, "O_O_bonds": 0}, "structure_from_the_learned_potentials": {"cell_angstrom": [10.5, 10.5, 28.0], "elements": "O O O O O O Si O Si Si Si O O O O O Si Si Si O O O O O O Si Si Si O O O Si O O O O Si O O O O Si O O O O Si Si O O Si Si O O Si O O O O O Si Si Si Si O O O Si O O O Si O O Hf O O Hf Hf Hf O O O Hf O O O O Hf O O O Hf O O Hf O O O O Hf O Hf O O Hf O O O O O O Hf Hf Hf O Hf Hf O O O Hf Hf O Hf O O O Hf O Hf O O O O O O O O Hf Hf O O Hf O O O Mg Mg Mg Mg O O O Mg Mg O Mg Mg O", "tags": "0100011001001011101011011001110111101000011011110111000011000001101010102222111211211221221221212221112212222111221111111222111212112121212222111111111111111111", "positions_angstrom": [[2.609, 7.785, 8.193], [9.071, 4.545, 11.188], [5.663, 5.964, 8.41], [4.306, 8.141, 6.245], [8.296, 1.01, 6.081], [7.44, 8.349, 12.064], [9.977, 6.626, 15.403], [8.242, 5.737, 7.405], [5.286, 4.387, 8.344], [4.691, 1.062, 14.784], [10.488, 8.053, 6.359], [6.395, 3.799, 7.334], [1.568, 3.908, 12.952], [2.153, 3.563, 5.625], [5.242, 3.721, 9.798], [1.279, 9.894, 9.37], [0.368, 4.17, 14.005], [8.825, 5.439, 5.919], [1.258, 8.279, 8.992], [3.838, 4.085, 7.682], [4.831, 1.189, 10.188], [1.04, 7.552, 10.437], [0.274, 1.742, 5.915], [5.913, 2.08, 14.504], [5.132, 7.752, 10.765], [6.728, 1.001, 6.412], [0.624, 3.317, 6.159], [5.902, 6.467, 16.279], [7.587, 7.205, 9.698], [9.728, 10.429, 10.73], [6.477, 1.127, 8.04], [5.716, 0.255, 9.201], [5.041, 7.643, 16.978], [6.756, 9.891, 10.212], [3.838, 4.46, 14.359], [6.797, 8.0, 7.429], [1.317, 3.344, 9.219], [1.538, 8.068, 5.841], [9.853, 0.628, 8.109], [2.889, 5.972, 6.17], [6.051, 10.086, 5.988], [2.999, 9.601, 13.588], [0.459, 2.083, 9.858], [4.785, 4.361, 5.265], [1.774, 0.097, 13.982], [2.798, 2.627, 9.433], [4.121, 2.668, 10.352], [0.079, 0.565, 9.516], [9.567, 6.902, 5.621], [1.335, 4.714, 9.984], [8.362, 3.688, 12.326], [6.627, 8.208, 10.651], [9.976, 4.324, 5.589], [4.895, 9.647, 8.309], [7.15, 6.618, 8.222], [6.222, 2.207, 5.428], [9.867, 0.978, 15.235], [8.701, 7.352, 14.643], [7.487, 4.775, 5.156], [0.604, 3.731, 7.713], [3.409, 4.463, 6.148], [5.507, 8.925, 6.991], [6.265, 3.812, 5.714], [3.144, 4.324, 12.836], [2.603, 8.936, 12.165], [0.049, 7.833, 8.011], [3.388, 2.012, 15.195], [2.859, 7.511, 6.609], [4.883, 0.111, 16.11], [9.984, 9.557, 6.01], [8.012, 2.034, 12.192], [9.77, 0.587, 6.502], [8.918, 3.609, 20.83], [1.925, 8.86, 20.837], [7.168, 10.274, 21.316], [3.668, 1.214, 22.844], [0.094, 10.412, 19.152], [5.096, 7.756, 19.081], [1.398, 1.294, 15.567], [5.42, 2.361, 22.418], [4.324, 0.098, 13.531], [0.268, 5.783, 14.227], [3.673, 8.905, 22.795], [8.494, 6.454, 18.555], [9.458, 3.493, 13.593], [1.921, 6.138, 21.028], [7.171, 6.465, 22.84], [7.17, 4.633, 12.971], [7.17, 5.024, 21.314], [1.92, 3.61, 20.833], [1.82, 10.288, 16.709], [5.423, 3.607, 20.831], [3.669, 10.273, 21.319], [0.758, 3.415, 15.372], [8.92, 8.858, 20.834], [7.934, 1.906, 15.192], [0.171, 6.465, 22.842], [5.418, 0.887, 21.03], [7.17, 1.215, 22.84], [0.28, 4.941, 19.143], [8.205, 10.439, 12.163], [9.809, 9.516, 13.034], [8.919, 2.362, 22.415], [3.671, 3.656, 22.789], [2.225, 5.062, 17.238], [1.922, 7.609, 22.42], [1.92, 0.888, 21.029], [0.169, 1.216, 22.842], [3.672, 6.463, 22.84], [9.533, 2.462, 17.819], [4.942, 2.64, 17.71], [7.033, 7.636, 19.094], [0.17, 10.275, 21.318], [3.67, 5.024, 21.314], [0.364, 3.866, 17.464], [5.18, 4.998, 16.598], [8.876, 0.708, 18.453], [9.3, 9.446, 14.98], [7.083, 0.203, 19.205], [10.422, 7.402, 18.735], [3.781, 6.188, 19.287], [5.421, 7.61, 22.416], [1.92, 2.361, 22.418], [0.169, 8.906, 22.793], [3.522, 3.618, 16.588], [2.334, 7.987, 17.808], [9.193, 9.688, 17.086], [8.92, 0.885, 21.028], [1.851, 6.35, 18.776], [5.418, 8.859, 20.831], [5.562, 0.73, 17.951], [4.412, 9.707, 18.622], [5.421, 6.136, 21.025], [5.82, 6.497, 14.629], [7.167, 8.907, 22.79], [0.233, 8.033, 15.8], [7.17, 3.658, 22.792], [7.391, 6.398, 16.828], [0.167, 3.657, 22.789], [0.17, 5.025, 21.315], [8.921, 7.61, 22.419], [8.921, 6.137, 21.028], [7.442, 4.89, 19.102], [0.583, 9.032, 17.772], [7.492, 3.679, 15.795], [1.945, 2.52, 17.311], [3.312, 5.88, 12.381], [7.361, 6.684, 13.36], [3.293, 7.379, 11.137], [10.396, 5.734, 10.533], [5.989, 4.194, 14.505], [7.331, 1.144, 16.908], [9.845, 5.613, 16.673], [7.69, 10.424, 14.153], [3.888, 6.623, 14.146], [6.643, 3.974, 17.581], [3.833, 3.174, 11.885], [0.715, 9.248, 11.703], [3.547, 9.061, 16.627], [3.315, 8.417, 14.665]]}, "structure_after_r2SCAN": {"cell_angstrom": [10.5, 10.5, 28.0], "elements": "O O O O O O Si O Si Si Si O O O O O Si Si Si O O O O O O Si Si Si O O O Si O O O O Si O O O O Si O O O O Si Si O O Si Si O O Si O O O O O Si Si Si Si O O O Si O O O Si O O Hf O O Hf Hf Hf O O O Hf O O O O Hf O O O Hf O O Hf O O O O Hf O Hf O O Hf O O O O O O Hf Hf Hf O Hf Hf O O O Hf Hf O Hf O O O Hf O Hf O O O O O O O O Hf Hf O O Hf O O O Mg Mg Mg Mg O O O Mg Mg O Mg Mg O", "tags": "0100011001001011101011011001110111101000011011110111000011000001101010102222111211211221221221212221112212222111221111111222111212112121212222111111111111111111", "positions_angstrom": [[2.609, 7.785, 8.193], [9.265, 4.437, 11.145], [5.663, 5.964, 8.41], [4.306, 8.141, 6.245], [8.296, 1.01, 6.081], [7.463, 8.27, 12.015], [10.041, 6.418, 15.196], [8.242, 5.737, 7.405], [5.286, 4.387, 8.344], [4.895, 0.874, 14.64], [10.488, 8.053, 6.359], [6.395, 3.799, 7.334], [1.599, 3.746, 12.749], [2.153, 3.563, 5.625], [5.255, 3.678, 9.77], [1.335, 9.89, 9.294], [0.411, 3.951, 13.825], [8.825, 5.439, 5.919], [1.26, 8.27, 8.993], [3.838, 4.085, 7.682], [4.882, 1.125, 10.188], [1.067, 7.526, 10.423], [0.274, 1.742, 5.915], [6.097, 1.921, 14.379], [5.183, 7.654, 10.684], [6.728, 1.001, 6.412], [0.624, 3.317, 6.159], [6.071, 6.237, 16.082], [7.634, 7.172, 9.672], [9.844, 10.39, 10.708], [6.477, 1.127, 8.04], [5.756, 0.216, 9.193], [5.194, 7.409, 16.767], [6.803, 9.819, 10.154], [3.866, 4.292, 14.249], [6.797, 8.0, 7.429], [1.392, 3.312, 9.182], [1.538, 8.068, 5.841], [9.853, 0.628, 8.109], [2.889, 5.972, 6.17], [6.051, 10.086, 5.988], [3.202, 9.453, 13.401], [0.521, 2.072, 9.832], [4.785, 4.361, 5.265], [1.933, -0.058, 13.702], [2.855, 2.522, 9.338], [4.157, 2.584, 10.292], [0.14, 0.555, 9.487], [9.567, 6.902, 5.621], [1.533, 4.692, 9.925], [8.455, 3.509, 12.172], [6.658, 8.152, 10.61], [9.976, 4.324, 5.589], [4.895, 9.647, 8.309], [7.15, 6.618, 8.222], [6.222, 2.207, 5.428], [10.036, 0.734, 15.05], [8.766, 7.156, 14.452], [7.487, 4.775, 5.156], [0.604, 3.731, 7.713], [3.409, 4.463, 6.148], [5.507, 8.925, 6.991], [6.265, 3.812, 5.714], [3.172, 4.185, 12.735], [2.798, 8.813, 11.976], [0.049, 7.833, 8.011], [3.561, 1.79, 15.01], [2.859, 7.511, 6.609], [5.087, -0.085, 15.956], [9.984, 9.557, 6.01], [8.071, 1.896, 11.936], [9.77, 0.587, 6.502], [9.112, 3.301, 20.6], [2.119, 8.552, 20.607], [7.362, 9.965, 21.086], [3.862, 0.906, 22.614], [0.298, 10.173, 18.933], [5.29, 7.485, 18.865], [1.543, 1.074, 15.366], [5.614, 2.053, 22.188], [4.541, -0.081, 13.373], [0.268, 5.568, 13.982], [3.868, 8.597, 22.566], [8.675, 6.203, 18.354], [9.508, 3.218, 13.47], [2.115, 5.83, 20.798], [7.365, 6.156, 22.61], [7.259, 4.449, 12.792], [7.364, 4.715, 21.084], [2.115, 3.302, 20.603], [1.976, 10.05, 16.455], [5.617, 3.299, 20.601], [3.864, 9.965, 21.089], [0.882, 3.21, 15.165], [9.114, 8.55, 20.604], [8.137, 1.768, 15.117], [0.366, 6.156, 22.612], [5.613, 0.578, 20.8], [7.364, 0.907, 22.61], [0.451, 4.705, 18.924], [8.277, 10.317, 12.073], [9.865, 9.341, 12.924], [9.113, 2.053, 22.185], [3.866, 3.348, 22.56], [2.373, 4.839, 17.032], [2.116, 7.301, 22.19], [2.115, 0.58, 20.799], [0.364, 0.908, 22.612], [3.866, 6.154, 22.61], [9.709, 2.204, 17.519], [5.073, 2.408, 17.534], [7.217, 7.379, 18.886], [0.364, 9.966, 21.088], [3.865, 4.715, 21.084], [0.523, 3.646, 17.252], [5.352, 4.767, 16.397], [9.066, 0.49, 18.313], [9.336, 9.239, 14.856], [7.273, -0.094, 18.997], [10.593, 7.169, 18.503], [3.964, 5.932, 19.054], [5.615, 7.302, 22.186], [2.114, 2.052, 22.188], [0.364, 8.598, 22.563], [3.669, 3.394, 16.401], [2.497, 7.75, 17.582], [9.332, 9.494, 16.926], [9.114, 0.577, 20.798], [2.029, 6.124, 18.576], [5.613, 8.55, 20.601], [5.722, 0.512, 17.824], [4.589, 9.455, 18.428], [5.615, 5.827, 20.795], [5.927, 6.269, 14.437], [7.362, 8.598, 22.56], [0.319, 7.812, 15.587], [7.364, 3.349, 22.562], [7.564, 6.218, 16.619], [0.361, 3.349, 22.559], [0.364, 4.717, 21.085], [9.115, 7.302, 22.189], [9.115, 5.829, 20.798], [7.625, 4.63, 18.879], [0.746, 8.79, 17.545], [7.654, 3.546, 15.628], [2.087, 2.289, 17.085], [3.354, 5.737, 12.28], [7.445, 6.484, 13.172], [3.36, 7.221, 11.018], [10.628, 5.662, 10.657], [6.117, 3.994, 14.351], [7.478, 1.01, 16.805], [9.983, 5.388, 16.459], [7.789, 10.327, 14.043], [3.981, 6.449, 14.057], [6.767, 3.704, 17.413], [3.879, 3.034, 11.823], [0.892, 9.287, 11.744], [3.733, 8.867, 16.468], [3.464, 8.271, 14.489]]}, "notes_on_the_results": {"known_limit": "The melt's height was fixed by an assumed volume for each oxide, mostly near its crystal's, so the added thickness largely repeats that input, and says little about which volumes suit a glass. Also, the blank's own HfO₂ opens about two Si–O–Si bridges a cell, and leaves about four more oxygens on one Si, so a gain in bridges against the blank needn't mean that a layer makes any. "}, "run_times": ["melt and quench of 2 cells with the learned potential PET-MAD, 64 runs (160 atoms): 1,959 to 4,689 s each on 4 vCPUs (AMD EPYC, Intel Xeon).", "r²SCAN relaxation, 128 runs (160 atoms): 95 to 532 s each on 16 vCPUs (AMD EPYC, Intel Xeon).", "HSE06 single point, 4 runs (160 atoms): 400 to 609 s each on 16 vCPUs (AMD EPYC, Intel Xeon)."]}